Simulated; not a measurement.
{"formula": "BaSr2", "space_group": "R-3m", "property": "relaxed structure and formation energy", "method": {"name": "r²SCAN", "program": "dft", "known_error": "On alloys and other crystals with few anions or none in our tests, it missed measured formation enthalpies by 0.05 eV per atom and volumes by 1.5% on average. Its competing phases and elements may have used any of our builds. Put on one zero, their energies agreed within 0.13 meV per atom in nine of ten, but about one magnetic run in fifty ended in another state."}, "notes": ["A learned potential took the relaxation's first steps, and DFT finished it. No distortion of lower symmetry was looked for, except any that an order of spins or orbitals brings, so the crystal may be unstable against one.", "The hull is built from a list of measured and predicted phases of these elements, in the same method. Most of those were relaxed by a learned potential and then loosely by DFT, which in a few left the potential's cell as it was.", "The states at the Fermi level are averaged over about 0.1 eV.", "The formation energy is relative to bcc Ba and fcc Sr (ferromagnetic in r²SCAN, unlike the real metal; the moments lower that metal by about 8 meV per Sr atom)."], "caution": "Some of these results are doubtful; see the notes after them.", "values": {"formation_energy_eV_per_atom": -0.012, "energy_above_hull_meV_per_atom": 0, "cohesive_energy_eV_per_atom": 1.89, "band_gap_eV": 0.0, "states_at_fermi_level_per_eV_per_atom": 0.78, "unenhanced_sommerfeld_coefficient_mJ_per_K2_per_mol_of_atoms": 1.83, "density_g_per_cm3": 2.89, "volume_Å3_per_atom": 59.77, "magnetic_order": "ferromagnetic", "kind_of_order_is_decided_in_this_method": false, "net_moment_μB_per_formula_unit": 0.03, "dimensions_of_bonding": 3, "is_polar": false, "nearest_neighbours_Å": {"Sr–Sr": 4.32, "Ba–Ba": 4.37}, "neighbours": {"Ba": "6 Ba at 4.37 Å and 6 Sr at 4.45 Å [cuboctahedron]", "Sr": "9 Sr (3 at 4.32 and 6 at 4.37 Å) and 3 Ba at 4.45 Å [anticuboctahedron]"}, "lowest_mixture_of_other_formulas": [{"formula": "BaSr17", "space_group": "C2/m", "share_of_atoms": 0.657, "formation_energy_eV_per_atom": -0.006, "structure_is_by_analogy": true}, {"formula": "Ba13Sr2", "space_group": "P-1", "share_of_atoms": 0.343, "formation_energy_eV_per_atom": -0.022, "structure_is_from": "Alexandria"}], "energy_above_that_mixture_meV_per_atom": 0}, "structure": {"cell": {"a": 4.372, "c": 32.491}, "sites": [["Ba", "3a", 0, 0, 0], ["Sr", "6c", 0, 0, 0.2206]], "relaxed_in": "r²SCAN", "before_relaxation": {"source": "a calculated one from the Alexandria database", "space_group": "R-3m", "cell": {"a": 4.315, "c": 32.006}, "sites": [["Ba", "3a", 0, 0, 0], ["Sr", "6c", 0, 0, 0.221]]}}, "notes_on_the_results": {"notes": ["Another structure of this formula, one built by analogy in space group C2/m, lies 4 meV per atom above the crystal, which counts as a tie, and has nearly the same volume.", "The magnetic order is undecided, since the lowest states are too close to rank with confidence. DFT often gives a metal weak moments that the real one lacks, so this one's may not be real."]}, "run_times": {"relaxation_and_ground_state": ["The learned potential PET-MAD, first guess at the structure, which DFT may not use (3 atoms): 15 s on 4 vCPUs (AMD EPYC).", "r²SCAN single point, 9 runs: from 6 s (3 atoms, 242 k-points, light settings) to 64 s (12 atoms, 64 k-points, spin-polarised, light settings) on 4 vCPUs (Intel Xeon), summing to 4.2 min.", "r²SCAN relaxation, 6 runs: from 12 s (3 atoms, 1,250 k-points, 4 steps) to 2.7 min (12 atoms, 400 k-points, spin-polarised, 4 steps) on 16 vCPUs (Intel Xeon), summing to 5.2 min.", "r²SCAN relaxation (12 atoms, 121 k-points, spin-polarised, 4 steps): 6.3 min on 16 vCPUs (Intel Xeon).", "r²SCAN single point (12 atoms, 121 k-points, spin-polarised): 3.6 min on 16 vCPUs (Intel Xeon).", "r²SCAN single point with band energies (3 atoms, 1,600 k-points, bands at 144 k-points, spin-polarised): 62 s on 16 vCPUs (Intel Xeon).", "Together these used 4.6 vCPU-hours."]}}